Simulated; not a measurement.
{"formula": "Al2W3O12", "space_group": "Pbcn", "property": "the optical frequencies, with the atoms that move in each", "method": {"name": "lattice dynamics at Γ, starting from the crystal as relaxed in HSEsol", "program": "our DFT code", "run_in": "HSEsol", "as_run": ["Our DFT code calculated the vibrations at Γ by perturbation theory in HSEsol, for the relaxed crystal. The force constants come from a coarser k-mesh than usual, and are corrected by the change that r²SCAN shows between the two."], "in_general": "The harmonic frequencies at the zone centre of the primitive cell are calculated in the ground state's own method and magnetic order, for a metal or an insulator. They leave out the longitudinal shift, anharmonicity and the rest of the zone, so they can't show that a crystal is stable. Against 15 or more crystals' measurements, r²SCAN's and HSE06's highest frequency was typically 2 or 3% off, more if soft. Our DFT code gives the force constants, or VASP the forces on displaced atoms, from which our own scripts take them. The scripts impose the crystal's symmetry and the acoustic sum rule, and find the modes."}, "notes": ["Our DFT code calculated the vibrations at Γ by perturbation theory in HSEsol, for the relaxed crystal. The force constants come from a coarser k-mesh than usual, and are corrected by the change that r²SCAN shows between the two."], "values": {"lowest_optical_vibration_at_Γ_in_cm⁻¹": 37, "highest_vibration_at_Γ_without_the_longitudinal_shift_in_cm⁻¹": 1092}, "structure": {"cell": {"a": 12.595, "b": 9.029, "c": 9.117}, "sites": [["Al", "8d", 0.1188, 0.2502, 0.0337], ["W", "4c", 0, 0.5247, 0.25], ["W", "8d", 0.1445, 0.105, 0.3823], ["O", "8d", 0.0219, 0.1836, 0.43], ["O", "8d", 0.0661, 0.3641, 0.8786], ["O", "8d", 0.0939, 0.4113, 0.1616], ["O", "8d", 0.139, 0.0875, 0.9101], ["O", "8d", 0.1673, 0.1389, 0.1947], ["O", "8d", 0.245, 0.1835, 0.4913]], "relaxed_in": "HSEsol", "starting_structure": "a calculated one from the Materials Project"}, "notes_on_the_results": {"notes": ["Optical vibrations at Γ in cm⁻¹, each with the element that has the largest share of its kinetic energy: 37 (81% O), 54 (55% O), 58 (60% W), 60 (64% W), 65 (65% W), 71 (61% W), 71 (65% W), 73 (56% W), 74 (55% W), 77 (63% W), 77 (52% W), 81 (71% W), 91 (75% O), 92 (51% O), 94 (61% W), 94 (87% O), 95 (56% O), 96 (65% W), 97 (65% W), 104 (63% W), 105 (65% O), 106 (67% W), 109 (69% W), 110 (69% O), 115 (54% W), 117 (74% W), 119 (51% W), 123 (74% W), 123 (53% O), 127 (73% W), 130 (78% W), 131 (61% W), 131 (54% W), 133 (64% W), 135 (60% W), 135 (74% W), 136 (75% W), 153 (77% O), 157 (64% W), 161 (71% O), 162 (95% O), 163 (71% O), 166 (61% W), 166 (52% O), 166 (60% W), 178 (84% O), 186 (73% O), 197 (83% O), 200 (85% O), 201 (75% O), 206 (82% O), 211 (81% O), 212 (88% O), 214 (77% O), 218 (76% O), 224 (89% O), 229 (92% O), 230 (83% O), 236 (79% O), 237 (83% O), 240 (90% O), 244 (90% O), 248 (85% O), 252 (90% O), 254 (91% O), 272 (80% O), 273 (95% O), 276 (97% O), 278 (83% O), 280 (74% O), 281 (76% O), 286 (90% O), 287 (80% O), 289 (83% O), 293 (79% O), 294 (91% O), 297 (79% O), 299 (87% O), 300 (78% O), 302 (91% O), 304 (83% O), 306 (88% O), 306 (77% O), 306 (79% O), 307 (88% O), 308 (85% O), 312 (90% O), 317 (85% O), 318 (92% O), 319 (86% O), 325 (79% O), 327 (88% O), 327 (83% O), 331 (93% O), 339 (92% O), 340 (79% O), 340 (88% O), 342 (86% O), 347 (88% O), 350 (85% O), 352 (92% O), 355 (82% O), 356 (88% O), 356 (77% O), 357 (83% O), 360 (91% O), 362 (85% O), 363 (72% O), 370 (96% O), 371 (89% O), 374 (80% O), 375 (69% O), 376 (89% O), 379 (97% O), 384 (79% O), 385 (91% O), 386 (95% O), 396 (76% O), 396 (88% O), 397 (95% O), 398 (81% O), 399 (89% O), 399 (83% O), 402 (93% O), 402 (90% O), 403 (78% O), 405 (96% O), 411 (86% O), 414 (81% O), 431 (65% Al), 432 (74% Al), 439 (58% Al), 440 (70% Al), 440 (72% Al), 441 (74% Al), 444 (68% Al), 447 (59% Al), 447 (69% Al), 448 (66% Al), 450 (57% Al), 452 (67% Al), 456 (53% Al), 458 (55% Al), 463 (58% Al), 474 (56% Al), 476 (71% Al), 481 (67% Al), 482 (73% Al), 486 (54% Al), 486 (71% Al), 507 (69% Al), 521 (71% Al), 524 (70% Al), 861 (89% O), 863 (89% O), 864 (89% O), 866 (89% O), 866 (89% O), 871 (89% O), 874 (89% O), 875 (89% O), 875 (89% O), 877 (89% O), 887 (89% O), 909 (90% O), 913 (90% O), 915 (90% O), 917 (90% O), 918 (90% O), 922 (90% O), 925 (90% O), 925 (91% O), 927 (90% O), 927 (91% O), 930 (90% O), 930 (90% O), 930 (91% O), 933 (90% O), 939 (91% O), 939 (91% O), 941 (91% O), 941 (91% O), 1023 (91% O), 1028 (94% O), 1035 (96% O), 1046 (95% O), 1054 (96% O), 1063 (95% O), 1064 (97% O), 1066 (97% O), 1071 (98% O), 1072 (93% O), 1072 (98% O), 1073 (96% O), 1076 (97% O), 1077 (97% O), 1082 (96% O), 1083 (97% O), 1088 (96% O), 1088 (98% O), 1092 (100% O). In a polar crystal these are the transverse frequencies.", "Each element's frequency in cm⁻¹, if one of its atoms moved in every primitive cell, all in step, with the other atoms held, as a root mean square over sites and directions: Al 426, W 331 and O 598. The root mean square of all the frequencies at Γ, with the three acoustic ones as zero, is 541 cm⁻¹."]}, "run_times": {"this_calculation": ["Our DFT code, HSEsol DFPT Γ-point phonons with their ground state (68 atoms, 4 k-points): 1.9 h on 32 vCPUs (AMD EPYC).", "Our DFT code, r²SCAN DFPT Γ-point phonons with their ground state, 2 runs (68 atoms): 90 s (4 k-points) and 3.3 min (8 k-points) on 16 vCPUs (AMD EPYC).", "Together these used 61 vCPU-hours."]}}